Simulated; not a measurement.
{"formula": "Hf6IrTe2", "space_group": "P-62m", "property": "relaxed structure and formation energy", "method": {"name": "r²SCAN", "program": "dft", "known_error": "On compounds other than oxides and halides in our tests, it missed measured formation enthalpies by 0.06 eV per atom and volumes by 1.6% on average. Its competing phases and elements may have used any of our builds. Put on one zero, their energies agreed within 0.13 meV per atom in nine of ten, but about one magnetic run in fifty ended in another state."}, "notes": ["A learned potential took the relaxation's first steps, and DFT finished it. No distortion of lower symmetry was looked for, except any that an order of spins or orbitals brings, so the crystal may be unstable against one.", "The values with spin–orbit coupling rest on a further run, with no atom moved. All the others leave it out.", "The hull is built from a list of measured and predicted phases of these elements, in the same method. Most of those were relaxed by a learned potential and then loosely by DFT, which in a few left the potential's cell as it was.", "In our tests the cohesive energies of 22 transition metals missed by 0.4 eV per atom on average, and a compound carries its elements' errors in proportion.", "The states at the Fermi level are averaged over about 0.1 eV.", "A label such as Hf1 counts that element's sites, in the structure's order.", "The formation energy is relative to hcp Hf, fcc Ir and trigonal Te.", "Our list of phases has no other structure of this formula, so none was compared."], "structure": {"cell": {"a": 7.756, "c": 3.626}, "sites": [["Hf", "3f", 0.4033, 0, 0], ["Hf", "3g", 0.7514, 0, 0.5], ["Ir", "1a", 0, 0, 0], ["Te", "2d", "1/3", "2/3", 0.5]], "relaxed_in": "r²SCAN", "before_relaxation": {"source": "a calculated one from the Alexandria database", "space_group": "P-62m", "cell": {"a": 7.794, "c": 3.62}, "sites": [["Hf", "3f", 0.4027, 0, 0], ["Hf", "3g", 0.7504, 0, 0.5], ["Ir", "1a", 0, 0, 0], ["Te", "2d", "1/3", "2/3", 0.5]]}}, "values": {"formation_energy_eV_per_atom": -0.617, "energy_above_hull_meV_per_atom": 41, "cohesive_energy_eV_per_atom": 6.15, "band_gap_eV": 0.0, "states_at_fermi_level_per_eV_per_atom": 0.51, "unenhanced_sommerfeld_coefficient_mJ_per_K2_per_mol_of_atoms": 1.21, "density_g_per_cm3": 13.35, "volume_Å3_per_atom": 20.99, "magnetic_order": "none", "formation_energy_with_spin_orbit_eV_per_atom": -0.617, "band_gap_with_spin_orbit_eV": 0.0, "states_at_fermi_level_with_spin_orbit_per_eV_per_atom": 0.54, "dimensions_of_bonding": 3, "is_polar": false, "nearest_neighbours_Å": {"Hf–Ir": 2.65, "Hf–Te": 2.97}, "neighbours": {"Hf1": "4 Te at 2.98 Å, 1 Ir at 3.13 Å and 8 Hf (2 at 3.25, 4 at 3.28 and 2 at 3.63 Å)", "Hf2": "2 Ir at 2.65 Å (86° apart), 2 Te at 2.97 Å and 10 Hf at 3.25 to 3.63 Å", "Ir": "9 Hf (6 at 2.65 and 3 at 3.13 Å)", "Te": "9 Hf (3 at 2.97 and 6 at 2.98 Å)"}, "shortest_distances_of_other_pairs_Å": {"Ir–Ir": 3.63}, "lowest_mixture_of_other_formulas": [{"formula": "Hf3Te2", "space_group": "I4/mmm", "share_of_atoms": 0.556, "formation_energy_eV_per_atom": -0.698, "structure_is_from": "the Materials Project"}, {"formula": "Hf2Ir", "space_group": "Pnma", "share_of_atoms": 0.333, "formation_energy_eV_per_atom": -0.812, "structure_is_from": "OQMD"}, {"formula": "Hf", "share_of_atoms": 0.111}], "energy_above_that_mixture_meV_per_atom": 41}, "notes_on_the_results": {"notes": ["Through its 4 Te, Hf1 shares edges with 8 Hf, and corners with 16 Hf (Hf–Te–Hf 67 to 142°). Through its 2 Te, Hf2 shares edges with 2 Hf, and corners with 12 Hf (Hf–Te–Hf 67 to 142°). That count leaves out Ir.", "No lower state came from starting with parallel spins."]}, "run_times": {"relaxation_and_ground_state": ["The learned potential PET-MAD, first guess at the structure, which DFT may not use (9 atoms): 11 s on 4 vCPUs (AMD EPYC).", "r²SCAN single point, 5 runs (9 atoms): from 12 s (250 k-points, light settings) to 31 s (686 k-points) on 4 vCPUs, summing to 95 s.", "r²SCAN relaxation (9 atoms, 250 k-points, 6 steps): 34 s on 4 vCPUs (Intel Xeon).", "r²SCAN single point with band energies (9 atoms, 275 k-points, bands at 132 k-points): 26 s on 16 vCPUs (Intel Xeon).", "r²SCAN single point with density of states (9 atoms, 128 k-points, 1,024-point k-mesh for the density of states): 26 s on 4 vCPUs (Intel Xeon).", "r²SCAN+SOC single point with density of states (9 atoms, 128 k-points, 1,024-point k-mesh for the density of states): 35 s on 16 vCPUs (Intel Xeon).", "Together these used 27 vCPU-minutes."]}}